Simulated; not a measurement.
{"formula": "CdCr2Se4", "space_group": "Fd-3m", "property": "relaxed structure and ground state", "method": {"name": "r²SCAN", "program": "dft", "in_general": "The crystal is relaxed with density functional theory in a plane-wave PAW code, using r²SCAN, a meta-GGA functional, with spin. DFT starts from a learned potential's guess (PET-MAD or PET-OMat) where that lies near the starting structure, and from the starting structure too where the guess goes far. A few collinear magnetic orders are tried wherever a moment survives, and the relaxation keeps the starting symmetry unless such an order lowers it. All this is at 0 K, for perfectly ordered crystals, without zero-point energy, spin–orbit coupling, a Hubbard U or long-range dispersion forces."}, "structure": {"origin_choice": 2, "cell": {"a": 10.81}, "sites": [["Cd", "8a", 0.125, 0.125, 0.125], ["Cr", "16d", 0.5, 0.5, 0.5], ["Se", "32e", 0.2646, 0.2646, 0.2646]], "relaxed_in": "r²SCAN", "starting_structure": "a measured one from the Crystallography Open Database", "before_relaxation": {"space_group": "Fd-3m", "origin_choice": 2, "cell": {"a": 10.74}, "sites": [["Cd", "8a", 0.125, 0.125, 0.125], ["Cr", "16d", 0.5, 0.5, 0.5], ["Se", "32e", 0.2644, 0.2644, 0.2644]]}}, "values": {"volume_Å3_per_atom": 22.56, "density_g_per_cm3": 5.6, "formation_energy_eV_per_atom": -0.84, "cohesive_energy_eV_per_atom": 3.43, "band_gap_eV": 0.88, "least_direct_gap_eV": 1.08, "magnetic_order": "ferromagnetic", "net_spin_moment_μB_per_formula_unit": 6.0, "largest_atomic_spin_moment_μB": 2.96}, "measured": ["Measured at an unlisted temperature: a = 10.740 Å (Raccah et al., Journal of Applied Physics, 1966; COD 9012053). The relaxed volume is 2.0% larger. In the measured cell, the relaxed fractional coordinates put every atom within 0.01 Å of its measured place."], "notes_on_the_results": {"notes": ["Relaxed CdCr₂Se₄: space group Fd-3m, 14 atoms in the primitive cell, 22.56 Å³ per atom, 5.60 g/cm³", "Neighbours: Cd has 4 Se at 2.61 Å [CdSe₄ tetrahedron]. Cr has 6 Se at 2.55 Å [CrSe₆ octahedron, angles 83 to 97°]. Se has 3 Cr at 2.55 Å and 1 Cd at 2.61 Å. The shortest Cr–Cr distance is 3.82 Å.", "Formation energy: −0.840 eV per atom, from hcp Cd (space group P6_3/mmc), antiferromagnetic bcc Cr (space group Im-3m) and trigonal Se (space group P3_121).", "Magnetism: ferromagnetic, with a net moment of 6.00 μB per formula unit (μ₀M = 0.443 T). The moments within atomic spheres, whose radii are about 0.4 of each atom's shortest bond and so grow with it, are Cr 2.96, Se −0.10 μB.", "This is the lowest state found from six collinear starts. On the structure relaxed from parallel spins, rougher runs with fewer k-points give the states these energies in meV per Cr, by the share of Cr–Cr pairs that are opposed: parallel, 0; 1/4 at 3.82 Å and half at 6.62 Å, +17.4; 1/3 at 3.82 Å and 2/3 at 6.62 Å, +22; 2/3 at 3.82 Å and 1/3 at 6.62 Å, +51. With each relaxed and with the full k-points, the best other state lies 17.1 meV per Cr higher. The list leaves out further states, from +59 up.", "Band gap (r²SCAN): 0.88 eV, indirect, from Γ to a point near k = (0.86, 0, 0). Both edges belong to the majority spin. The least direct gap within one spin is 1.08 eV, at Γ. Here k is in the reciprocal axes of the conventional cell."]}, "run_times": {"this_calculation": ["r²SCAN single point, 6 runs (14 atoms): from 16 s (4×4×4 k-mesh, light settings) to 69 s (4×4×4 k-mesh, spin-polarised, light settings) on 4 vCPUs (Intel Xeon), summing to 4.5 min.", "r²SCAN single point, 4 runs (28 atoms, spin-polarised): from 29 s to 2.0 min (both of those: 32 k-points, light settings) on 16 vCPUs (Intel Xeon), summing to 4.5 min.", "r²SCAN relaxation, 2 runs (spin-polarised): 1.9 min (14 atoms, 4×4×4 k-mesh, 6 steps) and 11 min (28 atoms, 64 k-points, 5 steps) on 16 vCPUs (Intel Xeon).", "r²SCAN single point with band energies (14 atoms, 128 k-points, bands at 32 k-points, spin-polarised): 59 s on 16 vCPUs (Intel Xeon).", "r²SCAN single point with band energies (14 atoms, 128 k-points, bands at 12 k-points, spin-polarised): 62 s on 4 vCPUs (Intel Xeon).", "Together these used 5.4 vCPU-hours."]}}